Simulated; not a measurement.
{"formula": "La6CBi2N", "space_group": "Fm-3m", "property": "orbital make-up of the electronic states", "method": {"name": "r²SCAN+rVV10, with Löwdin's projections of the states", "program": "our DFT code", "known_error": "In our tests on 61 crystals, our DFT code and VASP agreed within 0.05 eV on a centre and 1 point on a share nine times in ten, but another choice of orbitals often changes a share by 10 to 60% of itself, and typically moves a centre by 0.1 eV, or by 0.3 for an early metal's d and 0.7 for a metal's p."}, "notes": ["Our DFT code projects the states on free atoms' orbitals, made orthogonal by Löwdin's method, and our own script averages over energy, so counts and shares are approximate.", "A shell's centre is the mean energy of the middle 80% of its filled states, over all its element's atoms, and its marks are the means around their 10% and 90% points. Its count includes its share of the bonds, so a formally empty shell has one too.", "What a shell has below the lowest energy that is counted, as in the 2s bands of N, O and F, is left out, so its count can be short.", "Energies are from the Fermi level, and states are counted down to −12 eV, or −17 for Bi 6s. A shell may have gaps between its marks, so its centre is a mean and needn't be a level. Weight in a distant band can pull a mark far out, and the centre too.", "Densities of states are of both spins, and are converged to about 5%, except beside narrow peaks and in dips. Those at the Fermi level are averaged over about 0.1 eV, so beside a steep edge they take in its tail.", "The rest of the states lies in shells that aren't named, such as most elements' outer s, or in no orbital, as between the atoms. Most metals' empty p shells aren't projected on, so their neighbours' counts and shares take in part of that weight.", "The d shell of La is wide enough to take in part of the neighbours' states, so its weight in the filled states and at the Fermi level can be too high.", "The f shell of La is empty in the free atom, so its count is mixed in from other states, and its weight in the filled states and at the Fermi level depends much on the projection.", "These states are calculated without spin–orbit coupling, which would split Bi 6p."], "structure": {"cell": {"a": 10.293}, "sites": [["La", "24e", 0.2513, 0, 0], ["C", "4a", 0, 0, 0], ["Bi", "8c", 0.25, 0.25, 0.25], ["N", "4b", 0.5, 0.5, 0.5]], "relaxed_in": "r²SCAN+rVV10", "starting_structure": "a calculated one from the Alexandria database"}, "values": {"filled_shells": {"La 5d": {"electrons_per_atom": 2.0, "centre_eV": -2.09, "lower_mark_eV": -5.5, "upper_mark_eV": -0.2}, "La 4f": {"electrons_per_atom": 0.2, "centre_eV": -1.76, "lower_mark_eV": -4.2, "upper_mark_eV": -0.2}, "C 2p": {"electrons_per_atom": 3.0, "centre_eV": -1.92, "lower_mark_eV": -3.6, "upper_mark_eV": -1.3}, "Bi 6s": {"electrons_per_atom": 1.6, "centre_eV": -11.21, "lower_mark_eV": -11.3, "upper_mark_eV": -11.1}, "Bi 6p": {"electrons_per_atom": 3.6, "centre_eV": -2.87, "lower_mark_eV": -3.6, "upper_mark_eV": -2.3}, "N 2p": {"electrons_per_atom": 3.9, "centre_eV": -3.29, "lower_mark_eV": -3.9, "upper_mark_eV": -1.5}}, "states_at_the_fermi_level_per_eV_per_atom": 0.74, "mean_states_per_eV_per_atom_in_ranges_from_the_fermi_level": {"−1.5 to 0 eV": 0.43, "−0.3 to 0 eV": 0.65, "0 to 0.3 eV": 0.82, "0 to 1.5 eV": 1.11}, "shares_at_the_fermi_level_percent": {"La 5d": 76, "La 4f": 11, "Bi 6p": 4, "C 2p": 2, "N 2p": 1, "the rest": 5}, "states_at_the_fermi_level_per_eV_per_atom_of_its_element": {"La 5d": 0.94, "La 4f": 0.14, "C 2p": 0.12, "Bi 6s": 0.017, "Bi 6p": 0.14, "N 2p": 0.098}}, "ground_state": {"method": "r²SCAN+rVV10", "program": "our DFT code", "energy_above_hull_meV_per_atom": 33, "magnetic_order": "none"}, "notes_on_the_results": {"notes": ["Within 1.5 eV of the Fermi level the density of states, per eV and atom and averaged over about 0.1 eV, is highest (1.73) at +0.80 eV. Within 1.5 eV of the Fermi level it is lowest (0.14) at −1.10 eV."]}, "run_times": {"this_property": ["Our DFT code, r²SCAN+rVV10 single point with density of states (10 atoms, 6×6×6 k-mesh, 11×11×11 k-mesh for the density of states): 16 s on 16 vCPUs (AMD EPYC)."]}}